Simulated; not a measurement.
{"formula": "Zr2Ta4Sn3C3", "space_group": "C2/c", "property": "relaxed structure and formation energy", "method": {"name": "r²SCAN", "program": "dft", "known_error": "On alloys and other crystals with few anions or none in our tests, it missed measured formation enthalpies by 0.05 eV per atom and volumes by 1.5% on average. Its competing phases and elements may have used any of our builds. Put on one zero, their energies agreed within 0.13 meV per atom in nine of ten, but about one magnetic run in fifty ended in another state."}, "notes": ["A learned potential took the relaxation's first steps, and DFT finished it. No distortion of lower symmetry was looked for, except any that an order of spins or orbitals brings, so the crystal may be unstable against one.", "The values with spin–orbit coupling rest on a further run, with no atom moved. All the others leave it out.", "The hull is built from a list of measured and predicted phases of these elements, in the same method. Most of those were relaxed by a learned potential and then loosely by DFT, which in a few left the potential's cell as it was.", "In our tests the cohesive energies of 22 transition metals missed by 0.4 eV per atom on average, and a compound carries its elements' errors in proportion.", "The states at the Fermi level are averaged over about 0.1 eV.", "A label such as Ta1 counts that element's sites, in the structure's order.", "Our list of phases has no other structure of this formula, so none was compared.", "r²SCAN puts grey tin, the reference for Sn, about 0.1 eV per atom too far below white tin, the metal (against the real difference in Mehl et al., arXiv:2010.07168). So a metal's formation energy can be about 0.1 eV too high for each Sn atom, as our fit to measured intermetallics also finds, with a wide scatter. That changes its energy above the hull only where elemental Sn is a competing phase."], "values": {"formation_energy_eV_per_atom": -0.559, "energy_above_hull_meV_per_atom": 83, "cohesive_energy_eV_per_atom": 6.88, "band_gap_eV": 0.0, "states_at_fermi_level_per_eV_per_atom": 0.51, "unenhanced_sommerfeld_coefficient_mJ_per_K2_per_mol_of_atoms": 1.2, "density_g_per_cm3": 11.01, "volume_Å3_per_atom": 16.32, "magnetic_order": "none", "formation_energy_with_spin_orbit_eV_per_atom": -0.56, "band_gap_with_spin_orbit_eV": 0.0, "states_at_fermi_level_with_spin_orbit_per_eV_per_atom": 0.53, "dimensions_of_bonding": 3, "is_polar": false, "nearest_neighbours_Å": {"Ta–C": 2.18, "Zr–C": 2.31, "Ta–Sn": 2.99}, "neighbours": {"Zr": "3 C (1 at 2.31 and 2 at 2.32 Å), 3 Sn (1 at 2.99, 1 at 3.01 and 1 at 3.02 Å), 8 Ta at 3.07 to 3.31 Å and 1 Zr at 3.20 Å", "Ta1 and Ta2": "3 C at 2.18 to 2.20 Å, 5 Ta at 2.96 to 3.31 Å, 3 Sn at 2.99 to 3.02 Å and 4 Zr at 3.07 to 3.31 Å", "Sn1 and Sn2": "4 Ta at 2.99 to 3.02 Å, 2 Zr at 2.99 to 3.02 Å and 6 Sn at 3.15 to 3.53 Å", "C1 and C2": "4 Ta at 2.18 to 2.20 Å and 2 Zr at 2.31 to 2.32 Å [CTa₄Zr₂ octahedron, angles 85 to 98°]"}, "lowest_mixture_of_other_formulas": [{"formula": "Ta2C", "space_group": "P-3m1", "share_of_atoms": 0.5, "formation_energy_eV_per_atom": -0.698, "structure_is_from": "the Materials Project"}, {"formula": "Zr2SnC", "space_group": "P6_3/mmc", "share_of_atoms": 0.333, "formation_energy_eV_per_atom": -0.879, "structure_is_from": "the Materials Project"}, {"formula": "Sn", "share_of_atoms": 0.167}], "energy_above_that_mixture_meV_per_atom": 83}, "structure": {"cell": {"a": 9.82, "b": 5.669, "c": 14.454, "beta": 103.3}, "sites": [["Zr", "8f", 0.0494, 0.0808, 0.907], ["Ta", "8f", 0.1108, 0.4108, 0.0803], ["Ta", "8f", 0.2255, 0.4203, 0.4196], ["Sn", "4e", 0, 0.5569, 0.25], ["Sn", "8f", 0.1803, 0.0951, 0.2514], ["C", "4c", 0.25, 0.25, 0], ["C", "8f", 0.0853, 0.2556, 0.5]], "relaxed_in": "r²SCAN", "before_relaxation": {"source": "a calculated one from the Open Quantum Materials Database", "space_group": "C2/c", "cell": {"a": 9.847, "b": 5.683, "c": 14.557, "beta": 103.16}, "sites": [["Zr", "8f", 0.0501, 0.0812, 0.9076], ["Ta", "8f", 0.1107, 0.4107, 0.0806], ["Ta", "8f", 0.2257, 0.42, 0.4193], ["Sn", "4e", 0, 0.5596, 0.25], ["Sn", "8f", 0.1785, 0.0928, 0.2513], ["C", "4c", 0.25, 0.25, 0], ["C", "8f", 0.0857, 0.2566, 0.5]]}}, "notes_on_the_results": {"notes": ["Through its 3 C, Zr shares edges with 1 Zr and 2 Ta, and corners with 1 Zr (Zr–C–Zr 180°) and 8 Ta. Through its 3 C, each Ta shares edges with 1 Zr and 2 Ta, and corners with 4 Zr and 5 Ta (Ta–C–Ta 95 to 180°). That count leaves out Sn.", "The formation energy is relative to ω-Zr (lower in r²SCAN than its usual form), bcc Ta, grey Sn and graphite.", "No lower state came from starting with parallel or opposed spins."]}, "run_times": {"relaxation_and_ground_state": ["The learned potential PET-MAD, first guess at the structure, which DFT may not use (24 atoms): 14 s on 4 vCPUs (AMD EPYC).", "r²SCAN single point (24 atoms, 24 k-points, spin-polarised): 44 s on 4 vCPUs (Intel Xeon).", "r²SCAN single point, 12 runs: from 11 s (24 atoms, 100 k-points, light settings) to 63 s (24 atoms, 100 k-points, spin-polarised, light settings) on 16 vCPUs, summing to 7.2 min.", "r²SCAN relaxation (24 atoms, 96 k-points, 5 steps): 36 s on 16 vCPUs (Intel Xeon).", "r²SCAN single point with band energies (24 atoms, 120 k-points, bands at 164 k-points): 98 s on 16 vCPUs (Intel Xeon).", "r²SCAN single point with density of states (24 atoms, 50 k-points, 400-point k-mesh for the density of states): 24 s on 16 vCPUs (Intel Xeon).", "r²SCAN+SOC single point with density of states (24 atoms, 50 k-points, 400-point k-mesh for the density of states): 1.7 min on 16 vCPUs (Intel Xeon).", "Together these used 3.2 vCPU-hours."]}}